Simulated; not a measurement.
{"formula": "Cs2CuCmCl6", "space_group": "Fm-3m", "property": "band gap", "method": {"name": "HSE06, without phonons or spin–orbit coupling, but for the values that name the coupling", "program": "dft", "known_error": "We have no test on such magnets, and in our tests on four magnetic dioxides of actinides HSE06 missed the measured gap by 0.3 eV on average."}, "notes": ["Whether the gap is direct is judged in the zone of the magnetic cell, which is twice as large as the crystal's primitive cell and folds its bands.", "That is with the moments along c, and is only an estimate, since a magnet's band edges may be other states in the two methods.", "The remaining notes are on the crystal's structure and ground state.", "Nearly all the compounds of Cm from which the hull is built are copies of like elements' compounds, so a missing competing phase is likelier than usual.", "r²SCAN binds monovalent Cu in halides too weakly against divalent Cu and the metal, by 0.3 to 0.5 eV for each Cu atom in our tests against measurement. So it makes the real CuCl, CuBr and CuI unstable, and halides with less Cu too stable.", "r²SCAN+rVV10 can choose the wrong magnetic order, or give one to a crystal that really has none."], "caution": "The crystal's structure or ground state is in some doubt; see the notes after the results.", "structure": {"cell": {"a": 10.421}, "sites": [["Cs", "8c", 0.25, 0.25, 0.25], ["Cu", "4a", 0, 0, 0], ["Cm", "4b", 0.5, 0.5, 0.5], ["Cl", "24e", 0.242, 0, 0]], "relaxed_in": "r²SCAN+rVV10", "starting_structure": "a guess, made by putting other elements into another crystal's structure, with its cell estimated from like compounds, by learned potentials and a fit to DFT's volumes"}, "values": {"band_gap_eV": 4.23, "gap_type": "indirect", "least_direct_gap_eV": 4.28, "band_gap_with_spin_orbit_eV": 4.09}, "ground_state": {"method": "r²SCAN+rVV10", "program": "dft", "energy_above_hull_meV_per_atom": 25, "band_gap_eV": 1.81, "band_gap_with_spin_orbit_eV": 1.67, "magnetic_order": "antiferromagnetic", "kind_of_order_is_decided_in_this_method": false}, "notes_on_the_results": {"notes": ["The gap with spin–orbit coupling is HSE06's, less the 0.14 eV that the coupling takes from the gap in r²SCAN+rVV10 on this structure.", "The remaining notes are on the crystal's structure and ground state.", "The magnetic order is undecided, since the lowest states are too close to rank with confidence. The spins lie 7.4 Å or more apart and hardly couple, so they would be paramagnetic at all but the lowest temperatures."]}, "run_times": {"this_property": ["HSE06 single point with band energies (20 atoms, 16 k-points, bands at 2 k-points, spin-polarised): 4.0 min on 16 vCPUs (Intel Xeon)."]}}